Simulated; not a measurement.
{"formula": "RbLiTcCl6", "space_group": "P-31c", "property": "relaxed structure and formation energy", "method": {"name": "r²SCAN+rVV10", "program": "dft"}, "notes": ["A learned potential took the relaxation's first steps, and DFT finished it. No distortion of lower symmetry was looked for, except any that an order of spins or orbitals brings, so the crystal may be unstable against one.", "The hull is built from a list of measured and predicted phases of these elements, in the same method. Most of those were relaxed by a learned potential and then loosely by DFT, which in a few left the potential's cell as it was.", "In our tests the cohesive energies of 22 transition metals missed by 0.4 eV per atom on average, and a compound carries its elements' errors in proportion.", "The density takes Tc's mass number as 98.", "The formation energy is relative to bcc Rb, bcc Li, hcp Tc and Cl₂ molecules.", "Our list of phases has no other structure of this formula, so none was compared.", "Technetium has no stable isotope, so this crystal is radioactive.", "Its gap is called direct or indirect in the zone of the magnetic cell, which is twice as large as the crystal's primitive cell and folds its bands.", "Without a U, the gap in r²SCAN+rVV10 of a compound with moments on an open d shell can be several times too narrow.", "r²SCAN+rVV10 can choose the wrong magnetic order, or give one to a crystal that really has none."], "values": {"formation_energy_eV_per_atom": -1.6, "energy_above_hull_meV_per_atom": 57, "cohesive_energy_eV_per_atom": 3.49, "band_gap_eV": 2.13, "gap_is_direct": false, "least_direct_gap_eV": 2.14, "density_g_per_cm3": 2.65, "volume_Å3_per_atom": 28.05, "magnetic_order": "antiferromagnetic", "kind_of_order_is_decided_in_this_method": true, "net_moment_μB_per_formula_unit": 0.0, "dimensions_of_bonding": 3, "is_polar": false, "nearest_neighbours_Å": {"Tc–Cl": 2.36, "Li–Cl": 2.52, "Rb–Cl": 3.23}, "neighbours": {"Rb": "6 Cl at 3.23 Å [RbCl₆ octahedron, angles 76 to 104°]", "Li": "6 Cl at 2.52 Å [LiCl₆ octahedron, angles 80 to 94°]", "Tc": "6 Cl at 2.36 Å [TcCl₆ octahedron, angles 86 to 94°]", "Cl": "1 Tc at 2.36 Å, 1 Li at 2.52 Å and 1 Rb at 3.23 Å"}, "shortest_distances_of_other_pairs_Å": {"Li–Tc": 3.66}, "lowest_mixture_of_other_formulas": [{"formula": "Li2TcCl6", "space_group": "R-3", "share_of_atoms": 0.5, "formation_energy_eV_per_atom": -1.562, "structure_is_from": "our own calculations"}, {"formula": "Rb2TcCl6", "space_group": "Fm-3m", "share_of_atoms": 0.5, "formation_energy_eV_per_atom": -1.752, "structure_is_from": "the Materials Project"}], "energy_above_that_mixture_meV_per_atom": 57}, "structure": {"cell": {"a": 6.338, "c": 14.512}, "sites": [["Rb", "2b", 0, 0, 0], ["Li", "2c", "1/3", "2/3", 0.25], ["Tc", "2d", "2/3", "1/3", 0.25], ["Cl", "12i", 0.0195, 0.3733, 0.6558]], "relaxed_in": "r²SCAN+rVV10", "before_relaxation": {"source": "a calculated one from the Alexandria database", "space_group": "P-31c", "cell": {"a": 6.533, "c": 14.656}, "sites": [["Rb", "2b", 0, 0, 0], ["Li", "2c", "1/3", "2/3", 0.25], ["Tc", "2d", "2/3", "1/3", 0.25], ["Cl", "12i", 0.0246, 0.3822, 0.6562]]}}, "notes_on_the_results": {"notes": ["Through its 6 Cl, Li shares edges with 3 Tc. Through its 6 Cl, Tc shares edges with 3 Li. That count leaves out Rb."], "on_the_method": {"known_error": "On compounds with a large volume per atom in our tests, it missed measured formation enthalpies by 0.06 eV per atom and volumes by 1.7% on average. Its competing phases and elements may have used any of our builds. Put on one zero, their energies agreed within 0.13 meV per atom in nine of ten, but about one magnetic run in fifty ended in another state."}}, "run_times": {"relaxation_and_ground_state": ["The learned potential PET-MAD, first guess at the structure, which DFT may not use (18 atoms): 18 s on 4 vCPUs (AMD EPYC).", "r²SCAN+rVV10 single point, 4 runs (18 atoms, 32 k-points): from 14 s (light settings) to 27 s (spin-polarised) on 4 vCPUs (Intel Xeon), summing to 82 s.", "r²SCAN+rVV10 single point, 6 runs (spin-polarised): from 4 s (36 atoms, 16 k-points, light settings) to 52 s (36 atoms, 54 k-points) on 16 vCPUs, summing to 2.0 min.", "r²SCAN+rVV10 relaxation (18 atoms, 32 k-points, spin-polarised, 5 steps): 18 s on 16 vCPUs (Intel Xeon).", "r²SCAN+rVV10 single point with band energies, 3 runs (36 atoms, 54 k-points, spin-polarised): from 59 s (bands at 41 k-points) to 2.0 min (bands at 47 k-points) on 16 vCPUs, summing to 4.2 min.", "Together these used 1.9 vCPU-hours."]}}